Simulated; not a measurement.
{"formula": "AgAuTe", "space_group": "F-43m", "property": "Bader charges", "method": {"name": "r²SCAN, with Bader's analysis of the density", "program": "our DFT code", "known_error": "In our tests on over 100 crystals, our DFT code's and VASP's mean charges of an element differed by 0.01 e in the median, and by about 0.3 e at most, in perchlorates, where our DFT code's match a calculation with all the electrons."}, "notes": ["A Bader charge is not an oxidation state: in a salt it's usually smaller, and in an alloy it also counts how the atoms share the space.", "Our own script averages the atoms' charges, and gives any maximum of the density on a bond between two like atoms of a non-metal or metalloid to those atoms.", "Electrons between the atoms, as in an electride, count as an atom's unless the density has a maximum there.", "The values leave out spin–orbit coupling.", "The remaining notes are on the crystal's structure and ground state.", "r²SCAN puts Cu's and Ag's filled d levels too high, so such a compound's gap is typically 0.6 to 1.1 eV too narrow, and can close."], "values": {"mean_charges_e": {"Ag": 0.31, "Au": -0.28, "Te": -0.02}, "mean_basin_volumes_Å3": {"Ag": 20.1, "Au": 21.8, "Te": 29.7}}, "structure": {"cell": {"a": 6.593}, "sites": [["Ag", "4a", 0, 0, 0], ["Au", "4c", 0.25, 0.25, 0.25], ["Te", "4b", 0.5, 0.5, 0.5]], "relaxed_in": "r²SCAN", "starting_structure": "a calculated one from the Alexandria database"}, "ground_state": {"method": "r²SCAN", "program": "our DFT code", "energy_above_hull_meV_per_atom": 91, "magnetic_order": "none"}, "notes_on_the_results": {"notes": ["The remaining notes are on the crystal's structure and ground state.", "Another structure of this formula, one from Alexandria in space group P2_1/c, lies 87 meV per atom below the crystal.", "Spin–orbit coupling takes the ground state's density of states at the Fermi level from 0.05 to 0.03 per eV per atom."]}, "run_times": {"this_property": ["Our DFT code, r²SCAN single point with Bader charges (3 atoms, 14×14×14 k-mesh): 15 s on 4 vCPUs (Intel Xeon)."]}}